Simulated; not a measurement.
{"formula": "MnCr2Se4", "space_group": "C2/m", "property": "lattice thermal conductivity", "of": {"temperature_K": 600}, "method": {"name": "the phonons' Boltzmann equation with three-phonon, four-phonon and isotope scattering but none by spins, and wave-like tunnelling between branches, on forces from r²SCAN", "program": "The DFT code, phono3py 4.13 and FourPhonon 1.3, with our own scripts for the force constants", "known_error": "In our test of r²SCAN near 300 K on 44 crystals that are bonded in three dimensions, it lay typically 13% above single crystals' measured values and 50% above polycrystals', and one in ten was off by a factor of 2. None of those was a metal or a magnet, or held hydrogen."}, "notes": ["The crystal is taken as perfectly ordered, and any mixing of its elements on one kind of site, as in a solid solution, would usually lower the conductivity, and greatly if their masses differ widely.", "The conductivity is a mean over directions, for the perfect lattice as it is at 0 K, whether or not that survives to this temperature.", "The force constants were fitted to the forces in 100 randomly displaced supercells, with Born charges found by perturbation theory with PBEsol+U, on the crystal as relaxed in that, with a U of 2.8 eV on Cr and 3.9 eV on Mn.", "The strongest bonds set the cubic forces' share, which says little of a loosely held atom.", "The carriers' medians are weighted by the heat that each mode carries, and that of the free path needn't be the product of the other two. These medians follow whichever modes still carry the heat, so more scattering can raise them.", "The carriers' speed along a direction is only its part that way, and the figures that name no direction are of the mean.", "Branches are counted from the lowest at each wavevector.", "The phonons' mesh has 1,530 wavevectors, and a listed mode's share of the heat is that of all its equivalent wavevectors together. The modes nearest Γ also stand for the longer waves that the mesh misses, so their shares, and those of the lowest frequencies, depend on the mesh.", "Tunnelling between branches is in the conductivity, and is left out of the shares of the heat and of the medians.", "The grains' walls are taken to scatter every phonon. The values by axis within one grain have the bulk crystal's tunnelling.", "An element's sites are numbered in the order in which the structure lists them.", "The heat capacity and the diffusivity too are the vibrations' alone.", "Wavevectors q are in the reciprocal axes of the conventional cell.", "The remaining notes are on the crystal's structure and ground state.", "A real form can lie above another if it is made at high pressure or temperature. DFT can also misrank two forms, as r²SCAN puts rutile above anatase, and hcp Co above bcc.", "r²SCAN can choose the wrong magnetic order, or give one to a crystal that really has none."], "caution": "The crystal's structure or ground state is in some doubt; see the notes after the results.", "structure": {"cell": {"a": 13.728, "b": 3.69, "c": 6.399, "beta": 117.77}, "sites": [["Mn", "2a", 0, 0, 0], ["Cr", "4i", 0.2565, 0, 0.2681], ["Se", "4i", 0.132, 0, 0.461], ["Se", "4i", 0.3635, 0, 0.0272]], "relaxed_in": "r²SCAN", "starting_structure": "a calculated one from the Materials Project"}, "values": {"conductivity_W_per_m_K": 2.1, "conductivity_by_axis_W_per_m_K": {"a": 1.4, "b": 2.9, "c": 2.1}, "principal_conductivities_W_per_m_K": [1.3, 2.1, 2.9], "isotopically_pure_conductivity_W_per_m_K": 2.1, "conductivity_in_100_nm_grains_W_per_m_K": 1.8, "conductivity_by_axis_within_one_100_nm_grain_W_per_m_K": {"a": 1.2, "b": 2.5, "c": 1.8}, "frequency_below_which_heat_is_carried_in_100_nm_grains_cm-1": {"50%": 71, "90%": 139}, "percent_of_heat_by_the_lowest_three_branches_in_100_nm_grains": 74, "lattice_thermal_diffusivity_mm2_per_s": 1.0, "isochoric_heat_capacity_MJ_per_m3_K": 1.99, "heat_carriers": {"median_free_path_nm": 9.1, "median_speed_km_per_s": 2.3, "median_lifetime_ps": 4.1, "percent_of_heat_capacity_that_carries_half_the_heat": 2.2}, "heat_carriers_along_the_best_direction": {"median_speed_km_per_s": 1.7, "median_lifetime_ps": 3.7, "percent_of_heat_capacity_that_carries_half_the_heat": 2.1}, "heat_carriers_along_the_worst_direction": {"median_speed_km_per_s": 1.5, "median_lifetime_ps": 4.9, "percent_of_heat_capacity_that_carries_half_the_heat": 0.68}, "frequency_below_which_heat_is_carried_cm-1": {"50%": 62, "90%": 129}, "percent_of_heat_by_frequency_cm-1": {"0 to 20": 8, "20 to 40": 20, "40 to 60": 19, "60 to 80": 18, "80 to 100": 15, "100 to 120": 8, "120 to 140": 4, "140 to 160": 2, "160 to 180": 2, "over 180": 4}, "percent_of_heat_by_branch": {"1": 22, "2": 27, "3": 29, "4": 4, "5": 4, "6": 2, "7 to 21": 12}, "modes_that_carry_the_most_heat": [{"branch": 3, "at": "q = (0, 1/17, 0)", "equivalent_wavevectors": 2, "frequency_cm-1": 26, "speed_km_per_s": 4.8, "lifetime_ps": 24, "percent_of_heat": 2.0}, {"branch": 3, "at": "q = (1/5, 0, 0)", "equivalent_wavevectors": 2, "frequency_cm-1": 22, "speed_km_per_s": 4.0, "lifetime_ps": 34, "percent_of_heat": 1.9}, {"branch": 1, "at": "q = (1/5, 1/17, 0)", "equivalent_wavevectors": 4, "frequency_cm-1": 17, "speed_km_per_s": 2.4, "lifetime_ps": 46, "percent_of_heat": 1.6}, {"branch": 3, "at": "q = (0, 1/17, 1/9)", "equivalent_wavevectors": 4, "frequency_cm-1": 40, "speed_km_per_s": 4.7, "lifetime_ps": 11, "percent_of_heat": 1.5}, {"branch": 3, "at": "q = (1/5, 1/17, −1/9)", "equivalent_wavevectors": 4, "frequency_cm-1": 38, "speed_km_per_s": 4.5, "lifetime_ps": 11, "percent_of_heat": 1.4}, {"branch": 3, "at": "q = (1/5, 0, −1/9)", "equivalent_wavevectors": 2, "frequency_cm-1": 29, "speed_km_per_s": 4.6, "lifetime_ps": 17, "percent_of_heat": 1.4}, {"branch": 3, "at": "q = (0, 0, 1/9)", "equivalent_wavevectors": 2, "frequency_cm-1": 29, "speed_km_per_s": 4.4, "lifetime_ps": 14, "percent_of_heat": 1.1}, {"branch": 2, "at": "q = (0, 1/17, 0)", "equivalent_wavevectors": 2, "frequency_cm-1": 15, "speed_km_per_s": 2.8, "lifetime_ps": 36, "percent_of_heat": 1.0}], "heat_capacity_weighted_anharmonic_linewidth_percent_of_frequency": 3.2, "cubic_forces_at_classical_thermal_displacements_percent_of_harmonic": 25, "four_phonon_percent_of_heat_carrying_phonons_scattering": 13, "tunnelling_percent_of_conductivity": 10}, "ground_state": {"method": "r²SCAN", "program": "dft", "energy_above_hull_meV_per_atom": 27, "magnetic_order": "antiferromagnetic"}, "notes_on_the_results": {"notes": ["The direction of the lowest principal value lies 1° from the normal to b and c.", "The forces are those of the antiferromagnetic state that was calculated, at 0 K. Its spins then have less symmetry than the crystal, so the fit averages the force constants over their domains, and misses the harmonic forces by 3.3%. Heat that the spins carry is left out, and so is their scattering of phonons. That scattering would lower the lattice's part, above all where the spins are disordered. In our test at 300 K, MnF₂, MnO and MnTe, and NiO and Fe₂O₃ with a U, came out at 0.7 to 1.4 times their measured conductivities, but Cr₂O₃ at 3.4 times.", "The conductivity would be 17% higher without four-phonon scattering, and unchanged in the relaxation-time approximation.", "Our own correction for the longest sound waves, which phono3py's mesh samples poorly, gives 8% of the conductivity.", "Tunnelling isn't calculated again for the mean values without four-phonon scattering, with one isotope of each element and in grains, but is held at 0.20 W/(m K).", "By the fitted force constants, the lowest optical mode at Γ is 96 cm⁻¹, moving the atoms mostly along b, with 72% of its kinetic energy on Mn and 19% on Se (17% on Se1); and the lowest mode of the waves that double the cell, at the zone-boundary point q = (1, 0, 0), is 47 cm⁻¹, moving the atoms mostly along b, with 70% of its kinetic energy on Se (43% on Se1 and 27% on Se2) and 30% on Cr.", "A separate calculation of its harmonic spectrum, by frozen waves, found no imaginary mode at its own wavevectors.", "The remaining notes are on the crystal's structure and ground state.", "The crystal lies 27 meV per atom above another structure of this formula, one built by analogy with a form of MnCr₂S₄, in space group Fd-3m.", "A non-collinear magnetic order, of which none was calculated, is likely to be lower.", "In its magnetic order, a distortion shifts atoms by up to 0.03 Å, which is averaged out in the structure that is given.", "Without a U, the gap in r²SCAN of a compound with moments on an open d shell can be several times too narrow."]}, "run_times": {"this_property": ["Drawing of randomly displaced supercells: 1 s on 4 vCPUs (AMD EPYC).", "r²SCAN single point, 104 runs (spin-polarised): from 27 s (42 atoms, 10 k-points) to 1.9 min (70 atoms, 10 k-points) on 16 vCPUs (AMD EPYC), summing to 1.8 h.", "PBEsol+U single point, 3 runs (14 atoms, spin-polarised): from 7 s (24 k-points, light settings) to 10 s (30 k-points) on 4 vCPUs (AMD EPYC), summing to 26 s.", "PBEsol+U single point, 2 runs (14 atoms, spin-polarised): 20 s (120 k-points) and 21 s (192 k-points) on 16 vCPUs (AMD EPYC).", "PBEsol+U relaxation (14 atoms, 72 k-points, spin-polarised, 5 steps): 20 s on 16 vCPUs (AMD EPYC).", "PBEsol+U search for the lowest filling of the orbitals (14 atoms, 8 k-points, spin-polarised, light settings): 31 s on 4 vCPUs (AMD EPYC).", "PBEsol+U single point with band energies, 4 runs (14 atoms, 120 k-points, spin-polarised): from 21 s (bands at 10 k-points) to 59 s (bands at 151 k-points) on 16 vCPUs (AMD EPYC), summing to 2.2 min.", "PBEsol+U DFPT permittivity and Born charges with their ground state (14 atoms, 120 k-points, 1,296-point k-mesh for the field's response in a reduced basis, spin-polarised): 18 min on 32 vCPUs (Intel Xeon).", "phono3py and FourPhonon, phonon Boltzmann transport with three-phonon scattering and randomly sampled four-phonon processes, after a fit of force constants to given forces (7 atoms, 1,530 three-phonon q-points): 5.0 min on 16 vCPUs (Intel Xeon).", "Together these used 41 vCPU-hours."]}}